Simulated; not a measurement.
{"formula": "Tb3MnB7", "space_group": "Cmcm", "property": "surface energy and work function", "of": {"face": "(1 0 0)", "termination": "Tb3MnB7, with Tb3MnB7 at 1.71 Å beneath it as cut"}, "method": {"name": "r²SCAN on a slab", "program": "our DFT code", "known_error": "In our r²SCAN tests on four faces of Fe and Ni, work functions were 0.25 to 1.0 eV too low, and Fe's mean surface energy matched measurement; other magnets' are untested."}, "notes": ["The slab was started in the crystal's magnetic order, and no other was tried at the face.", "The surface stress is rough: in our test on one face of a metal, it went from 0.8 to 1.9 N/m with the mesh and the thickness.", "The moments are sizes, for each element's outermost atoms, however deep those lie. Each is within a sphere whose radius is about 0.4 of its atom's shortest bond, so a change in that bond at the face changes the value by that alone.", "The cut breaks 37.7 Tb–B (2.63 to 2.73 Å), 13.5 Mn–B (2.27 to 2.29 Å), 13.5 Tb–Tb (3.43 to 3.44 Å) and 2.7 B–B (1.96 Å) bonds per nm², for the two new faces together.", "The slab is bare and stoichiometric. A learned potential (PET-OMat) chose its cut and starting positions, from which r²SCAN relaxed it. A reconstruction may have been missed, and no other thickness was tried.", "The remaining notes are on the crystal's structure and ground state.", "Tb is calculated as trivalent, with its 4f electrons held in the core, so their moment and levels are left out. Its PAW file is pslibrary's, regenerated with an added f projector that was set by agreement with VASP.", "r²SCAN can give a metal moments that are too large, or that the real one lacks, and can choose the wrong order."], "caution": "Some of these results are doubtful; see the notes after them.", "structure": {"cell": {"a": 3.429, "b": 15.842, "c": 9.376}, "sites": [["Tb", "4c", 0, 0.2436, 0.25], ["Tb", "8f", 0, 0.1053, 0.5605], ["Mn", "4c", 0, 0.0547, 0.25], ["B", "4c", 0, 0.4608, 0.25], ["B", "8f", 0, 0.2725, 0.5333], ["B", "8f", 0, 0.3691, 0.6522], ["B", "8f", 0, 0.478, 0.5982]], "relaxed_in": "r²SCAN", "starting_structure": "a calculated one from the Materials Project", "slab": {"atoms": 132, "thickness_A": 10.3, "surface_cell": {"a": 9.38, "b": 15.84, "gamma": 90.0}}}, "values": {"surface_energy_J_per_m2": 2.22, "work_function_eV": 3.6, "tensile_surface_stress_averaged_over_directions_N_per_m": 2.6, "outer_atoms_move_out_from_slab_middle_A": {"Tb": 0.2, "Mn": -0.05, "B": {"least": -0.26, "greatest": 0.3}}, "moment_within_spheres_of_topmost_atoms_μB": {"Mn": 2.97}, "their_moment_within_spheres_in_the_crystal_μB": {"Mn": 1.73}}, "ground_state": {"method": "r²SCAN", "program": "our DFT code", "energy_above_hull_meV_per_atom": 0, "magnetic_order_without_4f_moments": "antiferromagnetic", "kind_of_order_is_decided_in_this_method": false}, "notes_on_the_results": {"notes": ["Relaxing forms new B–B bonds of 1.86 Å in place of severed ones.", "It moves B atoms by up to 1.2 Å, so the values are of a face that has rearranged, and may no longer end as it was cut.", "The remaining notes are on the crystal's structure and ground state.", "The magnetic order is undecided, since the lowest states are too close to rank with confidence."]}, "run_times": {"this_property": ["The learned potential PET-OMat, first guess at the structure, which DFT may not use (44 atoms): 11 s on 4 vCPUs (Intel Xeon).", "The learned potential PET-OMat, screening and relaxations of candidate slabs, 5 runs: from 9 s (at most 96 atoms) to 4.7 min (at most 200 atoms, 8 faces) on 16 vCPUs, summing to 11 min.", "Our DFT code, r²SCAN relaxation in a fixed cell, 3 runs (spin-polarised, cell with vacuum): from 2.5 min (44 atoms, 44 k-points, 7 steps) to 11 min (132 atoms, 12 k-points, 7 steps) on 16 vCPUs (AMD EPYC), summing to 19 min.", "Our DFT code, r²SCAN single point, 6 runs (spin-polarised): from 2.5 min (44 atoms, 480 k-points) to 20 min (88 atoms, 64 k-points, cell with vacuum) on 16 vCPUs, summing to 48 min.", "Together these used 21 vCPU-hours.", "These runs were for 3 cuts of its faces together."]}}